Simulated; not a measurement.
{"formula": "CaAmO(BO3)", "space_group": "Pnma", "property": "magnetic ground state among collinear orders", "method": {"name": "r²SCAN", "program": "dft", "known_error": "On compounds of Ce, Yb and the actinides in our tests, it told rightly whether a magnet has a net moment or is an antiferromagnet in 29 of 41, and gave moments to 30 of 43 that have no magnetic order."}, "notes": ["The moments are spins alone, and a site's is that within a sphere whose radius is about 0.4 of its atom's shortest bond.", "A label such as O1 counts that element's sites, in the structure's order.", "The values with spin–orbit coupling rest on a further run, with no atom moved and the spins started along c. All the others leave it out.", "Nearly all the compounds of Am from which the hull is built are copies of like elements' compounds, so a missing competing phase is likelier than usual.", "A partly filled 5f shell has several states in r²SCAN, and a calculation can end in one that is up to 0.1 eV per atom above the lowest, with another gap and another ranking of the magnetic orders. In our tests against measurement, r²SCAN bound trivalent americium too weakly, by about 0.8 eV for each Am atom, and tetravalent by 0.4. So it can make americium divalent where it really isn't.", "The moments on americium are the spins alone, without the orbital moment. In trivalent americium, the usual kind, the orbital moment cancels the spin, so americium may really have no moment.", "r²SCAN puts the filled 5f levels of americium too high and the empty ones too low, so the real gap may be much wider than r²SCAN's, as it was by 1.5 to 2 eV in our tests of three dioxides.", "The ground state's two gaps alone don't show whether spin–orbit coupling has inverted the bands.", "With spin–orbit coupling a gap in r²SCAN is usually too narrow, unless the bands are inverted, so it needn't be nearer the real one than the gap without."], "caution": "Some of these results are doubtful; see the notes after them.", "values": {"magnetic_order": "ferromagnetic", "kind_of_order_is_decided_in_this_method": false, "net_moment_μB_per_formula_unit": 6.0, "magnetisation_T": 0.73, "site_moments_μB": {"Am": 5.35, "O1": -0.05}, "with_spin_orbit": {"sizes_of_spin_moments_μB": {"Am": 5.17}, "net_spin_moment_μB_per_formula_unit": 5.84}, "without_it_on_the_same_k_points": {"sizes_of_spin_moments_μB": {"Am": 5.35}, "net_spin_moment_μB_per_formula_unit": 6.0}, "list_of_orders": [{"order": "parallel spins", "energy_meV_per_magnetic_atom": 0}, {"order": "spins opposed in none of the Am–Am pairs at 3.60 Å and half at 5.88 Å", "energy_meV_per_magnetic_atom": 0.3}, {"order": "spins opposed in none of the Am–Am pairs at 3.60 Å and all at 5.88 Å", "energy_meV_per_magnetic_atom": 0.6}, {"order": "spins opposed in half of the Am–Am pairs at 3.60 Å and half at 5.88 Å", "energy_meV_per_magnetic_atom": 4.5}, {"order": "spins opposed in all of the Am–Am pairs at 3.60 Å and none at 5.88 Å", "energy_meV_per_magnetic_atom": 8.6}]}, "structure": {"cell": {"a": 10.549, "b": 3.692, "c": 9.865}, "sites": [["Ca", "4c", 0.0795, 0.25, 0.1865], ["Am", "4c", 0.1262, 0.25, 0.5792], ["B", "4c", 0.1897, 0.25, 0.8695], ["O", "4c", -0.002, 0.25, 0.3943], ["O", "4c", 0.0624, 0.25, 0.8355], ["O", "4c", 0.2261, 0.25, 0.0044], ["O", "4c", 0.2791, 0.25, 0.7656]], "relaxed_in": "r²SCAN", "starting_structure": "a guess, made by putting other elements into another crystal's structure, with its cell estimated from like compounds, by learned potentials and a fit to DFT's volumes"}, "ground_state": {"method": "r²SCAN", "program": "dft", "energy_above_hull_meV_per_atom": 10}, "notes_on_the_results": {"notes": ["By their coarse meshes of k-points, the list's energies can be several meV off.", "The magnetic order is undecided, since the lowest states are too close to rank with confidence. One of them has opposed spins and no net moment, and the values are for another.", "This is the lowest state found from 12 collinear starts. The list's distances and energies, per Am, are from rougher runs with fewer k-points, on the structure relaxed from parallel spins. With the full k-points, and relaxed only where that promised a gain, the best other state lies 0.3 meV per Am higher. In the rougher runs, an opposed order at +0.6 meV per Am has a gap in r²SCAN that is 0.09 eV wider than parallel spins'. The list leaves out further states, from +6.3 up."]}}